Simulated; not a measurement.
{"formula": "ScNbSnC", "space_group": "P6_3mc", "property": "Bader charges", "method": {"name": "r²SCAN, with Bader's analysis of the density", "program": "our DFT code", "known_error": "In our tests on over 100 crystals, our DFT code's and VASP's mean charges of an element differed by 0.01 e in the median, and by about 0.3 e at most, in perchlorates, where our DFT code's match a calculation with all the electrons."}, "notes": ["A Bader charge is not an oxidation state: in a salt it's usually smaller, and in an alloy it also counts how the atoms share the space.", "Our own script averages the atoms' charges, and gives any maximum of the density on a bond between two like atoms of a non-metal or metalloid to those atoms.", "Electrons between the atoms, as in an electride, count as an atom's unless the density has a maximum there.", "The values leave out spin–orbit coupling."], "structure": {"cell": {"a": 3.26, "c": 14.464}, "sites": [["Sc", "2b", "1/3", "2/3", 0], ["Nb", "2b", "1/3", "2/3", 0.3326], ["Sn", "2b", "1/3", "2/3", 0.6715], ["C", "2a", 0, 0, 0.4131]], "relaxed_in": "r²SCAN", "starting_structure": "a calculated one from the Open Quantum Materials Database"}, "values": {"mean_charges_e": {"Sc": 1.56, "Nb": 1.3, "Sn": -0.83, "C": -2.03}, "mean_basin_volumes_Å3": {"Sc": 10.7, "Nb": 14.3, "Sn": 27.3, "C": 14.2}}, "ground_state": {"method": "r²SCAN", "program": "our DFT code", "energy_above_hull_meV_per_atom": 17, "magnetic_order": "none"}, "run_times": {"this_property": ["Our DFT code, r²SCAN single point with Bader charges (8 atoms, 900 k-points): 21 s on 4 vCPUs (AMD EPYC)."]}}